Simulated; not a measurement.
{"formula": "Ba8AuIn2", "space_group": "C2/m", "property": "magnetic moments under pressure", "method": {"name": "r²SCAN, from cells of slightly less and more volume with the shape and atoms relaxed, at 0 K", "program": "dft", "known_error": "In our tests of r²SCAN on three strongly magnetic metals, the net moment's fall with pressure was within 12% of the measured one in two of them, but three times too small in YFe₂, and in 29 crystals whose d ln m/d ln V was 1 or more, another meta-GGA found no magnetic order in half, and typically differed by a factor of two in the rest."}, "notes": ["The values leave out spin–orbit coupling."], "caution": "The crystal's structure or ground state is in some doubt; see the notes after the results.", "values": {"log_moment_slope_with_log_volume": 1.66, "hydrostatic_bulk_modulus_GPa": 15.0}, "structure": {"cell": {"a": 21.236, "b": 5.979, "c": 8.183, "beta": 107.93}, "sites": [["Ba", "4i", 0.0978, 0, 0.4196], ["Ba", "4i", 0.1567, 0, 0.9542], ["Ba", "4i", 0.2903, 0, 0.7058], ["Ba", "4i", 0.4728, 0, 0.2045], ["Au", "2a", 0, 0, 0], ["In", "4i", 0.3172, 0, 0.2968]], "relaxed_in": "r²SCAN", "starting_structure": "a calculated one from the Alexandria database"}, "ground_state": {"method": "r²SCAN", "program": "dft", "energy_above_hull_meV_per_atom": 26, "magnetic_order": "ferromagnetic", "kind_of_order_is_decided_in_this_method": false}, "notes_on_the_results": {"notes": ["With 2% less and more volume (steps of 0.02 in ln V), and the shape and atoms relaxed, in the same magnetic order, the pressure changes by +0.31 and −0.29 GPa, which is a bulk modulus of 15.0 GPa. Each 1% of volume changes a by 0.43%, b by 0.16% and c by 0.33%, and the angles too.", "The integral of the spin density's size, which is 0.13 μB per atom, changes by −3.39% when squeezed and by +3.24% when stretched, so d ln m/d ln V is 1.66. The net moment changes by −0.022 and +0.026 μB per formula unit.", "The remaining notes are on the crystal's structure and ground state.", "The magnetic order is undecided, since a rougher run with opposed spins, which are slight within the atomic spheres, ended near or below parallel spins and wasn't followed up. DFT often gives a metal weak moments that the real one lacks, so this one's may not be real."]}, "run_times": {"this_property": ["r²SCAN relaxation in a fixed cell, 7 runs (11 atoms, 200 k-points, spin-polarised): from 45 s (1 step) to 4.2 min (3 steps) on 16 vCPUs, summing to 15 min."]}}